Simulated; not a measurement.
{"formula": "USi3", "space_group": "Pm-3m", "property": "magnetic ground state among collinear orders", "method": {"name": "r²SCAN", "program": "our DFT code", "known_error": "On compounds of Ce, Yb and the actinides in our tests, it told rightly whether a magnet has a net moment or is an antiferromagnet in 29 of 41, and gave moments to 30 of 43 that have no magnetic order."}, "notes": ["The moments are spins alone, and a site's is that within a sphere whose radius is about 0.4 of its atom's shortest bond.", "The values with spin–orbit coupling rest on a further run, with no atom moved and the spins started along c. All the others leave it out. A small change in an actinide's spin doesn't show that the coupling matters little.", "A partly filled 5f shell has several states in r²SCAN, and a calculation can end in one that is up to 0.1 eV per atom above the lowest, with another gap and another ranking of the magnetic orders. In our tests, r²SCAN's volumes for metals with moments on uranium ran from 4% too small to 7% too large.", "The moments on uranium are the spins alone, without the orbital moment, which opposes the spin and is usually as large or larger. The real moments on uranium, and their order, may be quite different, and in many such metals they vanish.", "The fillings of the 5f orbitals in these states weren't compared, so some of the difference between them may not be a coupling of the spins.", "DFT can miss strong correlation in the 5f bands of uranium, so the real states at the Fermi level may be quite different."], "caution": "Some of these results are doubtful; see the notes after them.", "values": {"magnetic_order": "antiferromagnetic", "kind_of_order_is_decided_in_this_method": true, "net_moment_μB_per_formula_unit": 0.0, "site_moments_μB": {"U": [1.07, -1.07]}, "with_spin_orbit": {"sizes_of_spin_moments_μB": {"U": 0.72}}, "without_it_on_the_same_k_points": {"sizes_of_spin_moments_μB": {"U": 1.1}}, "list_of_orders": [{"order": "the ground state's order (spins opposed in 1/3 of the U–U pairs at 4.01 Å)", "energy_meV_per_magnetic_atom": -19.5}, {"order": "spins opposed in 2/3 of the U–U pairs at 4.01 Å", "energy_meV_per_magnetic_atom": -5.9}, {"order": "no moments", "energy_meV_per_magnetic_atom": 0}]}, "structure": {"cell": {"a": 4.026}, "sites": [["U", "1a", 0, 0, 0], ["Si", "3c", 0, 0.5, 0.5]], "relaxed_in": "r²SCAN", "starting_structure": "a measured one from the Crystallography Open Database"}, "measured": ["Measurements find no magnetic order (a Pauli paramagnet; quoted by Haga et al., Acta Physica Polonica B, 2003)."], "ground_state": {"method": "r²SCAN", "program": "our DFT code", "energy_above_hull_meV_per_atom": 13}, "repeats": [{"of": "relaxation and ground state", "report": ["VASP relaxed USi₃ again in r²SCAN, from our DFT code's structure and magnetic order, with VASP's own PAW files and energies of the elements. Our DFT code's values are in brackets.", "It has space group Pm-3m, with a = 4.025 Å (4.026 Å).", "Formation energy: −0.311 eV per atom (−0.307).", "Volume: 16.30 Å³ per atom (16.31).", "Gap: 0.00 eV (0.00).", "Largest site moment: 1.09 μB (1.07).", "In VASP, a first run didn't end in the state that it was started in. A second, with more careful steps, did and lay lower, so the first was set aside.", "The repeat ended in the magnetic order that it was started in.", "The repeat started only from the ground state's magnetic order, so it doesn't test which order is lowest."], "run_times": {"this_calculation": ["The learned potential PET-OMat, finite-difference Hessian to precondition DFT's relaxation, 2 runs (8 atoms): 8 to 12 s each on 4 vCPUs (Intel Xeon).", "VASP, r²SCAN relaxation, 3 runs (8 atoms, 648 k-points, spin-polarised): from 6.4 min (3 steps) to 13 min (2 steps) on 16 vCPUs (AMD EPYC), summing to 29 min.", "VASP, r²SCAN single point with band energies (8 atoms, 648 k-points, bands at 108 k-points, spin-polarised): 13 min on 16 vCPUs (AMD EPYC).", "Together these used 11 vCPU-hours."]}}], "notes_on_the_results": {"notes": ["By their coarse meshes of k-points, the list's energies can be several meV off.", "Spins are opposed in 1/3 of the U–U pairs at 4.03 Å and in 2/3 at 5.69 Å. The spins form alternating (100) layers, 4.0 Å apart. Only some starts reach its moments, and DFT often gives such a metal moments that the real one lacks, so this one's may not be real.", "This is the lowest state found from six collinear starts. The list's distances and energies, per U, are from rougher runs with fewer k-points, on the structure relaxed from parallel spins. With the two compared states relaxed and with the full k-points, this state lies 34 meV per U below the state without moments.", "In its magnetic order, a distortion strains the crystal by up to 0.7%, which is averaged out in the structure that is given.", "Spin–orbit coupling takes the ground state's density of states at the Fermi level from 0.46 to 0.72 per eV per atom. So large a change may come from a sharp peak, and is then unreliable."]}}